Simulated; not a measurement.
{"series": "The residual resistivity of NiSi2 (fluorite) with F on sites of Si", "what_changes": "their number", "about": "These values are gathered from the members' own records, and the series may have further members that aren't given here. A pair of members is compared in the methods that have both. The methods disagree on it if two put it in opposite orders, each by more than any stated margin, and it's otherwise too close to tell if one is within that margin. Signs are counted likewise. A percentage is null where the mean size is within the margin. Agreement between methods doesn't show that they're right.", "quantities": [{"quantity": "the residual resistivity, in µΩ·cm", "methods_and_checks": ["The Kubo–Greenwood formula on plane-wave DFT in VASP, with our own extrapolation from an added scattering rate η to none, in three random supercells of about 200 sites, with their atoms at rest after relaxations by a learned potential and then PBEsol. The cells' scatter leaves a value unsure by several per cent or more, in all the methods alike, so close members' order is unsure. We didn't calculate whether a crystal would hold so much disorder. We compared about 680 of our results with about 3 defects for each 100 sites, in PBEsol, with the dilute limit by another method and program, which they needn't match exactly. In hosts with ample carriers, about 530 defects with no spin gave a median of 0.99 times that limit, with four fifths between 0.78 and 1.22 times, and all between 0.3 and 2.5. Another 70 weak scatterers, whose limit is under 5 µΩ·cm, gave 0.8 to 2.3 times, and 34 that were run with spin 0.2 to 1.9. In semimetals and other hosts with few carriers, 46 gave 0.1 to 3.3 times. That leaves out the cases that we call unresolved and ten whose guests lay in another place, and no larger amount was compared. The functionals share these errors, so their spread is no bound on them. This method narrowly passed its lab check on crystals. r²SCAN (or PBEsol, for three with moments) was off by a factor of 1.32 on average, where our limit for passing is 1.35, against the measured residual resistivities of 21 crystals with 2 to 26% of vacancies or solutes. It gave 0.6 to 1.3 times the measured value, but 3.5 times for one nitride whose perfect crystal is unstable. It put in the right order all ten pairs that differ only in amount, and whose measured values differ by over 20%. None had interstitials or exchanged atoms, and none was of NiAl, TiN, Ru, Mo, Rh or Ir."], "members": [{"member": "2.9 for each 100 of all its sites, which is 4% of its Si sites", "note": "In the relaxation up to 6 of a cell's atoms on sites moved by over 0.6 Å, so many of its defects may have changed their form, and the name says only how they began. A relaxation stopped early, with forces of up to 0.09 eV/Å and pressures of up to 0.4 GPa.", "r²SCAN": 88.5, "PBEsol": 72.4, "LDA": 69.2}, {"member": "5.8 for each 100 of all its sites, which is 9% of its Si sites", "note": "In the relaxation up to 13 of a cell's atoms on sites moved by over 0.6 Å, so many of its defects may have changed their form, and the name says only how they began. A relaxation stopped early, with forces of up to 0.17 eV/Å and pressures of up to 0.2 GPa.", "r²SCAN": 150.0, "PBEsol": 134.0, "LDA": 130.0}, {"member": "12.1 for each 100 of all its sites, which is 18% of its Si sites", "note": "In the relaxation up to 16% of a cell's atoms on sites moved by over 0.6 Å, so the lattice has partly rebuilt itself, and the name says only how it began. A relaxation stopped early, with forces of up to 0.64 eV/Å and pressures of up to 0.3 GPa.", "r²SCAN": 209.0, "PBEsol": 192.0, "LDA": 188.0}], "agreement": {"margin": 2.0, "all methods": {"on_each_member's_sign": {"agree": 3, "disagree": 0}, "on_each_pair's_order": {"agree": 3, "disagree": 0}}, "PBEsol against r²SCAN": {"on_each_member's_sign": {"agree": 3, "disagree": 0}, "on_each_pair's_order": {"agree": 3, "disagree": 0}, "mean_difference": -16.4, "mean_absolute_difference_as_percent_of_the_mean_size": 11.0, "mean_absolute_difference_in_changes_between_members_as_percent_of_their_mean_size": 0.8}, "LDA against r²SCAN": {"on_each_member's_sign": {"agree": 3, "disagree": 0}, "on_each_pair's_order": {"agree": 3, "disagree": 0}, "mean_difference": -20.1, "mean_absolute_difference_as_percent_of_the_mean_size": 13.5, "mean_absolute_difference_in_changes_between_members_as_percent_of_their_mean_size": 1.4}}}]}